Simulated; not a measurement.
{"formula": "Ba3Pb2(BO3)3Cl", "space_group": "C222_1", "property": "infrared spectrum", "method": {"name": "r²SCAN, from the harmonic vibrations at Γ and the Born charges", "program": "dft", "known_error": "In our tests of r²SCAN on 200 measured infrared and Raman lines of 41 crystals, half of the frequencies were within 1.6% and nine in ten within 7%, soft ones worst, but no intensity was compared with a measurement."}, "notes": ["By symmetry, the optical modes are 24A, seen in Raman spectra alone; and 29B1 + 26B2 + 26B3, seen in both Raman and infrared spectra.", "Only a few kinds of bond are examined in naming a mode's motion, so it may also stretch others.", "The lines are at their harmonic, transverse frequencies. Stability away from Γ wasn't calculated. Intensities are areas, averaged over directions and for a mole of the formula as it's written. A relative one has the largest as 100, and is null where symmetry forbids the line. Brackets give the direction of the field that is absorbed. Only the main shares of the kinetic energy are given.", "The values leave out spin–orbit coupling.", "The remaining notes are on the crystal's structure and ground state.", "The gap in r²SCAN is typically 20 to 30% too narrow, by our tests.", "With spin–orbit coupling a gap in r²SCAN is usually too narrow, so it needn't be nearer the real one than the gap without."], "structure": {"cell": {"a": 10.508, "b": 14.358, "c": 7.968}, "sites": [["Ba", "4a", 0.2347, 0, 0], ["Ba", "4b", 0, 0.3484, 0.25], ["Ba", "4b", 0, 0.6437, 0.25], ["Pb", "8c", 0.1468, 0.1206, 0.4227], ["B", "4a", 0.6241, 0, 0], ["B", "8c", 0.2093, 0.2166, 0.0429], ["O", "4a", 0.493, 0, 0], ["O", "8c", 0.1331, 0.1623, 0.1448], ["O", "8c", 0.163, 0.3016, 0.9888], ["O", "8c", 0.1714, 0.3129, 0.4953], ["O", "8c", 0.1883, 0.4917, 0.8482], ["Cl", "4b", 0, 0.9421, 0.25]], "relaxed_in": "r²SCAN", "starting_structure": "a measured one from the Crystallography Open Database"}, "values": {"infrared_active_lines": 81, "strongest_line_cm-1": 1237, "its_intensity_km_per_mol": 2674, "total_intensity_km_per_mol": 13877, "highest_polar_longitudinal_frequency_cm-1": 1314, "lines": [{"frequency_cm-1": 49, "symmetry": "B2 (∥ b)", "relative_intensity": 0, "raman_active": true, "kinetic_energy": "Ba 51%, Pb 40%"}, {"frequency_cm-1": 52, "symmetry": "B1 (∥ c)", "relative_intensity": 0, "raman_active": true, "kinetic_energy": "Ba 47%, Pb 34%, O 15%"}, {"frequency_cm-1": 53, "symmetry": "B1 (∥ c)", "relative_intensity": 0, "raman_active": true, "kinetic_energy": "Pb 86%"}, {"frequency_cm-1": 56, "symmetry": "B2 (∥ b)", "relative_intensity": 3, "raman_active": true, "kinetic_energy": "Pb 49%, Ba 32%"}, {"frequency_cm-1": 57, "symmetry": "B3 (∥ a)", "relative_intensity": 0, "raman_active": true, "kinetic_energy": "Pb 62%, Ba 26%"}, {"frequency_cm-1": 60, "symmetry": "A", "relative_intensity": null, "raman_active": true, "kinetic_energy": "Pb 56%, Ba 37%"}, {"frequency_cm-1": 60, "symmetry": "A", "relative_intensity": null, "raman_active": true, "kinetic_energy": "Ba 44%, Pb 31%, Cl 20%"}, {"frequency_cm-1": 61, "symmetry": "B1 (∥ c)", "relative_intensity": 0, "raman_active": true, "kinetic_energy": "Pb 48%, Ba 43%"}, {"frequency_cm-1": 61, "symmetry": "B3 (∥ a)", "relative_intensity": 0, "raman_active": true, "kinetic_energy": "Pb 69%, Ba 16%"}, {"frequency_cm-1": 64, "symmetry": "B2 (∥ b)", "relative_intensity": 0, "raman_active": true, "kinetic_energy": "Ba 45%, Pb 38%"}, {"frequency_cm-1": 71, "symmetry": "A", "relative_intensity": null, "raman_active": true, "kinetic_energy": "Pb 67%, Ba 16%"}, {"frequency_cm-1": 72, "symmetry": "B3 (∥ a)", "relative_intensity": 0, "raman_active": true, "kinetic_energy": "Ba 67%, Pb 21%"}, {"frequency_cm-1": 77, "symmetry": "B1 (∥ c)", "relative_intensity": 0, "raman_active": true, "kinetic_energy": "Ba 77%"}, {"frequency_cm-1": 79, "symmetry": "B1 (∥ c)", "relative_intensity": 0, "raman_active": true, "kinetic_energy": "Ba 58%, Pb 27%"}, {"frequency_cm-1": 80, "symmetry": "B3 (∥ a)", "relative_intensity": 0, "raman_active": true, "kinetic_energy": "Ba 68%, Pb 18%"}, {"frequency_cm-1": 81, "symmetry": "A", "relative_intensity": null, "raman_active": true, "kinetic_energy": "Ba 60%, Cl 30%"}, {"frequency_cm-1": 83, "symmetry": "B2 (∥ b)", "relative_intensity": 4, "raman_active": true, "kinetic_energy": "Cl 52%, Pb 29%, Ba 15%"}, {"frequency_cm-1": 87, "symmetry": "B2 (∥ b)", "relative_intensity": 0, "raman_active": true, "kinetic_energy": "Ba 58%, Pb 36%"}, {"frequency_cm-1": 88, "symmetry": "A", "relative_intensity": null, "raman_active": true, "kinetic_energy": "Pb 53%, Cl 28%"}, {"frequency_cm-1": 94, "symmetry": "B3 (∥ a)", "relative_intensity": 0, "raman_active": true, "kinetic_energy": "Ba 64%, Pb 23%"}, {"frequency_cm-1": 97, "symmetry": "B1 (∥ c)", "relative_intensity": 0, "raman_active": true, "kinetic_energy": "Ba 67%, O 16%"}, {"frequency_cm-1": 98, "symmetry": "B2 (∥ b)", "relative_intensity": 0, "raman_active": true, "kinetic_energy": "Ba 54%, Pb 23%"}, {"frequency_cm-1": 102, "symmetry": "A", "relative_intensity": null, "raman_active": true, "kinetic_energy": "Pb 55%, Ba 35%"}, {"frequency_cm-1": 110, "symmetry": "B3 (∥ a)", "relative_intensity": 1, "raman_active": true, "kinetic_energy": "Ba 47%, Cl 27%, Pb 18%"}, {"frequency_cm-1": 115, "symmetry": "B2 (∥ b)", "relative_intensity": 2, "raman_active": true, "kinetic_energy": "Ba 50%, O 33%"}, {"frequency_cm-1": 116, "symmetry": "B1 (∥ c)", "relative_intensity": 0, "raman_active": true, "kinetic_energy": "Ba 68%, O 24%"}, {"frequency_cm-1": 119, "symmetry": "A", "relative_intensity": null, "raman_active": true, "kinetic_energy": "Ba 72%, O 21%"}, {"frequency_cm-1": 120, "symmetry": "B1 (∥ c)", "relative_intensity": 0, "raman_active": true, "kinetic_energy": "Cl 43%, O 32%, Ba 20%"}, {"frequency_cm-1": 124, "symmetry": "B1 (∥ c)", "relative_intensity": 2, "raman_active": true, "kinetic_energy": "Cl 43%, O 36%, Ba 18%"}, {"frequency_cm-1": 127, "symmetry": "B3 (∥ a)", "relative_intensity": 1, "raman_active": true, "kinetic_energy": "Cl 53%, Ba 33%"}, {"frequency_cm-1": 127, "symmetry": "B2 (∥ b)", "relative_intensity": 4, "raman_active": true, "kinetic_energy": "O 57%, Ba 24%, Pb 16%"}, {"frequency_cm-1": 134, "symmetry": "B3 (∥ a)", "relative_intensity": 4, "raman_active": true, "kinetic_energy": "O 68%, Ba 23%"}, {"frequency_cm-1": 136, "symmetry": "B1 (∥ c)", "relative_intensity": 2, "raman_active": true, "kinetic_energy": "Ba 72%"}, {"frequency_cm-1": 141, "symmetry": "A", "relative_intensity": null, "raman_active": true, "kinetic_energy": "O 70%, Ba 18%"}, {"frequency_cm-1": 148, "symmetry": "B3 (∥ a)", "relative_intensity": 0, "raman_active": true, "kinetic_energy": "Ba 61%, O 24%"}, {"frequency_cm-1": 150, "symmetry": "B3 (∥ a)", "relative_intensity": 7, "raman_active": true, "kinetic_energy": "Cl 65%, Pb 16%"}, {"frequency_cm-1": 151, "symmetry": "B1 (∥ c)", "relative_intensity": 1, "raman_active": true, "kinetic_energy": "O 55%, Ba 33%"}, {"frequency_cm-1": 154, "symmetry": "B1 (∥ c)", "relative_intensity": 0, "raman_active": true, "kinetic_energy": "Cl 61%, O 19%"}, {"frequency_cm-1": 160, "symmetry": "B2 (∥ b)", "relative_intensity": 22, "raman_active": true, "kinetic_energy": "O 71%, Ba 20%", "motion": "shifts BO₃ groups"}, {"frequency_cm-1": 162, "symmetry": "B1 (∥ c)", "relative_intensity": 21, "raman_active": true, "kinetic_energy": "O 68%", "motion": "shifts BO₃ groups"}, {"frequency_cm-1": 165, "symmetry": "B3 (∥ a)", "relative_intensity": 2, "raman_active": true, "kinetic_energy": "O 78%"}, {"frequency_cm-1": 173, "symmetry": "B1 (∥ c)", "relative_intensity": 0, "raman_active": true, "kinetic_energy": "O 79%"}, {"frequency_cm-1": 174, "symmetry": "B3 (∥ a)", "relative_intensity": 12, "raman_active": true, "kinetic_energy": "O 80%"}, {"frequency_cm-1": 175, "symmetry": "B2 (∥ b)", "relative_intensity": 4, "raman_active": true, "kinetic_energy": "O 91%", "motion": "turns BO₃ groups"}, {"frequency_cm-1": 180, "symmetry": "A", "relative_intensity": null, "raman_active": true, "kinetic_energy": "O 84%", "motion": "shifts BO₃ groups"}, {"frequency_cm-1": 183, "symmetry": "B2 (∥ b)", "relative_intensity": 0, "raman_active": true, "kinetic_energy": "O 89%", "motion": "turns BO₃ groups"}, {"frequency_cm-1": 185, "symmetry": "B3 (∥ a)", "relative_intensity": 10, "raman_active": true, "kinetic_energy": "O 70%, Ba 20%"}, {"frequency_cm-1": 187, "symmetry": "B2 (∥ b)", "relative_intensity": 4, "raman_active": true, "kinetic_energy": "O 90%", "motion": "turns BO₃ groups"}, {"frequency_cm-1": 192, "symmetry": "A", "relative_intensity": null, "raman_active": true, "kinetic_energy": "O 94%", "motion": "turns BO₃ groups"}, {"frequency_cm-1": 195, "symmetry": "B1 (∥ c)", "relative_intensity": 0, "raman_active": true, "kinetic_energy": "O 90%"}, {"frequency_cm-1": 200, "symmetry": "A", "relative_intensity": null, "raman_active": true, "kinetic_energy": "O 81%", "motion": "shifts BO₃ groups"}, {"frequency_cm-1": 201, "symmetry": "B1 (∥ c)", "relative_intensity": 4, "raman_active": true, "kinetic_energy": "O 87%", "motion": "turns BO₃ groups"}, {"frequency_cm-1": 210, "symmetry": "B2 (∥ b)", "relative_intensity": 2, "raman_active": true, "kinetic_energy": "O 93%", "motion": "turns BO₃ groups"}, {"frequency_cm-1": 210, "symmetry": "B1 (∥ c)", "relative_intensity": 2, "raman_active": true, "kinetic_energy": "O 86%", "motion": "turns BO₃ groups"}, {"frequency_cm-1": 211, "symmetry": "B3 (∥ a)", "relative_intensity": 8, "raman_active": true, "kinetic_energy": "O 73%"}, {"frequency_cm-1": 212, "symmetry": "A", "relative_intensity": null, "raman_active": true, "kinetic_energy": "O 92%", "motion": "turns BO₃ groups"}, {"frequency_cm-1": 220, "symmetry": "B2 (∥ b)", "relative_intensity": 0, "raman_active": true, "kinetic_energy": "O 83%", "motion": "turns BO₃ groups"}, {"frequency_cm-1": 222, "symmetry": "B3 (∥ a)", "relative_intensity": 0, "raman_active": true, "kinetic_energy": "O 85%"}, {"frequency_cm-1": 231, "symmetry": "B1 (∥ c)", "relative_intensity": 4, "raman_active": true, "kinetic_energy": "O 87%"}, {"frequency_cm-1": 233, "symmetry": "B2 (∥ b)", "relative_intensity": 1, "raman_active": true, "kinetic_energy": "O 80%, B 18%", "motion": "shifts BO₃ groups"}, {"frequency_cm-1": 235, "symmetry": "A", "relative_intensity": null, "raman_active": true, "kinetic_energy": "O 81%", "motion": "shifts BO₃ groups"}, {"frequency_cm-1": 258, "symmetry": "B3 (∥ a)", "relative_intensity": 0, "raman_active": true, "kinetic_energy": "O 93%", "motion": "turns BO₃ groups"}, {"frequency_cm-1": 264, "symmetry": "B1 (∥ c)", "relative_intensity": 1, "raman_active": true, "kinetic_energy": "O 86%", "motion": "shifts BO₃ groups"}, {"frequency_cm-1": 268, "symmetry": "B2 (∥ b)", "relative_intensity": 0, "raman_active": true, "kinetic_energy": "O 80%, B 19%", "motion": "shifts BO₃ groups"}, {"frequency_cm-1": 272, "symmetry": "B1 (∥ c)", "relative_intensity": 13, "raman_active": true, "kinetic_energy": "O 85%", "motion": "turns BO₃ groups"}, {"frequency_cm-1": 281, "symmetry": "A", "relative_intensity": null, "raman_active": true, "kinetic_energy": "O 89%", "motion": "turns BO₃ groups"}, {"frequency_cm-1": 291, "symmetry": "A", "relative_intensity": null, "raman_active": true, "kinetic_energy": "O 94%", "motion": "turns BO₃ groups"}, {"frequency_cm-1": 319, "symmetry": "B2 (∥ b)", "relative_intensity": 3, "raman_active": true, "kinetic_energy": "O 84%", "motion": "stretches Pb–O"}, {"frequency_cm-1": 333, "symmetry": "B3 (∥ a)", "relative_intensity": 5, "raman_active": true, "kinetic_energy": "O 82%", "motion": "stretches Pb–O"}, {"frequency_cm-1": 559, "symmetry": "B1 (∥ c)", "relative_intensity": 0, "raman_active": true, "kinetic_energy": "O 90%", "motion": "bends BO₃ groups"}, {"frequency_cm-1": 560, "symmetry": "B2 (∥ b)", "relative_intensity": 0, "raman_active": true, "kinetic_energy": "O 90%", "motion": "bends BO₃ groups"}, {"frequency_cm-1": 561, "symmetry": "A", "relative_intensity": null, "raman_active": true, "kinetic_energy": "O 91%", "motion": "bends BO₃ groups"}, {"frequency_cm-1": 563, "symmetry": "B3 (∥ a)", "relative_intensity": 0, "raman_active": true, "kinetic_energy": "O 92%", "motion": "bends BO₃ groups"}, {"frequency_cm-1": 568, "symmetry": "B1 (∥ c)", "relative_intensity": 1, "raman_active": true, "kinetic_energy": "O 92%", "motion": "bends BO₃ groups"}, {"frequency_cm-1": 571, "symmetry": "B3 (∥ a)", "relative_intensity": 2, "raman_active": true, "kinetic_energy": "O 90%", "motion": "bends BO₃ groups"}, {"frequency_cm-1": 573, "symmetry": "A", "relative_intensity": null, "raman_active": true, "kinetic_energy": "O 91%", "motion": "bends BO₃ groups"}, {"frequency_cm-1": 582, "symmetry": "B2 (∥ b)", "relative_intensity": 0, "raman_active": true, "kinetic_energy": "O 94%", "motion": "bends BO₃ groups"}, {"frequency_cm-1": 597, "symmetry": "B3 (∥ a)", "relative_intensity": 3, "raman_active": true, "kinetic_energy": "O 91%", "motion": "bends BO₃ groups"}, {"frequency_cm-1": 597, "symmetry": "B1 (∥ c)", "relative_intensity": 0, "raman_active": true, "kinetic_energy": "O 91%", "motion": "bends BO₃ groups"}, {"frequency_cm-1": 600, "symmetry": "B2 (∥ b)", "relative_intensity": 1, "raman_active": true, "kinetic_energy": "O 93%", "motion": "bends BO₃ groups"}, {"frequency_cm-1": 609, "symmetry": "A", "relative_intensity": null, "raman_active": true, "kinetic_energy": "O 89%", "motion": "bends BO₃ groups"}, {"frequency_cm-1": 739, "symmetry": "B1 (∥ c)", "relative_intensity": 5, "raman_active": true, "kinetic_energy": "B 79%, O 21%", "motion": "bends BO₃ groups"}, {"frequency_cm-1": 740, "symmetry": "A", "relative_intensity": null, "raman_active": true, "kinetic_energy": "B 79%, O 21%", "motion": "bends BO₃ groups"}, {"frequency_cm-1": 748, "symmetry": "B3 (∥ a)", "relative_intensity": 1, "raman_active": true, "kinetic_energy": "B 79%, O 21%", "motion": "bends BO₃ groups"}, {"frequency_cm-1": 749, "symmetry": "B2 (∥ b)", "relative_intensity": 0, "raman_active": true, "kinetic_energy": "B 78%, O 22%", "motion": "bends BO₃ groups"}, {"frequency_cm-1": 760, "symmetry": "B1 (∥ c)", "relative_intensity": 0, "raman_active": true, "kinetic_energy": "B 82%, O 18%", "motion": "bends BO₃ groups"}, {"frequency_cm-1": 761, "symmetry": "B2 (∥ b)", "relative_intensity": 11, "raman_active": true, "kinetic_energy": "B 82%, O 18%", "motion": "bends BO₃ groups"}, {"frequency_cm-1": 893, "symmetry": "B3 (∥ a)", "relative_intensity": 0, "raman_active": true, "kinetic_energy": "O 100%", "motion": "stretches B–O symmetrically"}, {"frequency_cm-1": 896, "symmetry": "A", "relative_intensity": null, "raman_active": true, "kinetic_energy": "O 99%", "motion": "stretches B–O symmetrically"}, {"frequency_cm-1": 922, "symmetry": "B3 (∥ a)", "relative_intensity": 0, "raman_active": true, "kinetic_energy": "O 100%", "motion": "stretches B–O symmetrically"}, {"frequency_cm-1": 922, "symmetry": "B1 (∥ c)", "relative_intensity": 0, "raman_active": true, "kinetic_energy": "O 100%", "motion": "stretches B–O symmetrically"}, {"frequency_cm-1": 923, "symmetry": "B2 (∥ b)", "relative_intensity": 0, "raman_active": true, "kinetic_energy": "O 100%", "motion": "stretches B–O symmetrically"}, {"frequency_cm-1": 924, "symmetry": "A", "relative_intensity": null, "raman_active": true, "kinetic_energy": "O 100%", "motion": "stretches B–O symmetrically"}, {"frequency_cm-1": 1195, "symmetry": "B2 (∥ b)", "relative_intensity": 20, "raman_active": true, "kinetic_energy": "B 75%, O 25%", "motion": "stretches B–O antisymmetrically"}, {"frequency_cm-1": 1195, "symmetry": "B1 (∥ c)", "relative_intensity": 37, "raman_active": true, "kinetic_energy": "B 75%, O 25%", "motion": "stretches B–O antisymmetrically"}, {"frequency_cm-1": 1212, "symmetry": "B1 (∥ c)", "relative_intensity": 62, "raman_active": true, "kinetic_energy": "B 76%, O 24%", "motion": "stretches B–O antisymmetrically"}, {"frequency_cm-1": 1214, "symmetry": "A", "relative_intensity": null, "raman_active": true, "kinetic_energy": "B 75%, O 25%", "motion": "stretches B–O antisymmetrically"}, {"frequency_cm-1": 1224, "symmetry": "B3 (∥ a)", "relative_intensity": 20, "raman_active": true, "kinetic_energy": "B 75%, O 25%", "motion": "stretches B–O antisymmetrically"}, {"frequency_cm-1": 1228, "symmetry": "A", "relative_intensity": null, "raman_active": true, "kinetic_energy": "B 75%, O 25%", "motion": "stretches B–O antisymmetrically"}, {"frequency_cm-1": 1237, "symmetry": "B3 (∥ a)", "relative_intensity": 100, "raman_active": true, "kinetic_energy": "B 75%, O 25%", "motion": "stretches B–O antisymmetrically"}, {"frequency_cm-1": 1240, "symmetry": "B1 (∥ c)", "relative_intensity": 2, "raman_active": true, "kinetic_energy": "B 74%, O 26%", "motion": "stretches B–O antisymmetrically"}, {"frequency_cm-1": 1253, "symmetry": "A", "relative_intensity": null, "raman_active": true, "kinetic_energy": "B 73%, O 27%", "motion": "stretches B–O antisymmetrically"}, {"frequency_cm-1": 1260, "symmetry": "B3 (∥ a)", "relative_intensity": 10, "raman_active": true, "kinetic_energy": "B 74%, O 26%", "motion": "stretches B–O antisymmetrically"}, {"frequency_cm-1": 1260, "symmetry": "B2 (∥ b)", "relative_intensity": 60, "raman_active": true, "kinetic_energy": "B 74%, O 26%", "motion": "stretches B–O antisymmetrically"}, {"frequency_cm-1": 1279, "symmetry": "B2 (∥ b)", "relative_intensity": 23, "raman_active": true, "kinetic_energy": "B 73%, O 27%", "motion": "stretches B–O antisymmetrically"}]}, "ground_state": {"method": "r²SCAN", "program": "dft", "energy_above_hull_meV_per_atom": 0, "magnetic_order": "none"}, "notes_on_the_results": {"notes": ["The Born charges, as means over directions and each element's atoms, are 2.76 for Ba, 3.02 for Pb, 2.03 for B, −2.09 for O and −1.59 for Cl. A line's dipole needn't follow from the mean Born charges, since their principal values run from 0.19 to 3.61 for B, from −3.63 to −1.05 for O and from −2.15 to −1.21 for Cl."]}, "run_times": {"this_property": ["r²SCAN DFPT Γ-point phonons, permittivity and Born charges with their ground state (36 atoms, 3×3×3 k-mesh, further k-points of its own for the field's response): 3.0 min on 16 vCPUs (Intel Xeon)."]}}